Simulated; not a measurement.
{"formula": "CaFeRuAs2", "space_group": "I-4m2", "property": "altermagnetism and spin splitting", "method": {"name": "r²SCAN", "program": "dft", "known_error": "Its classing of a given order agreed with a second analysis for all 137 antiferromagnets in our tests, so it is as sure as the calculated order and structure."}, "notes": ["In the calculated order, spins are opposed in all of the Fe–Fe pairs at 3.95 Å and in none at 5.59 Å. The real crystal's pattern can be another.", "The remaining notes are on the crystal's structure and ground state.", "r²SCAN puts the magnetic metals Cr, Fe and Co too low in energy beside many of their compounds, so one that has been made can seem unstable, most of all where that element is among its competing phases.", "r²SCAN can give a metal moments that are too large, or that the real one lacks, and can choose the wrong order."], "caution": "The crystal's structure or ground state is in some doubt; see the notes after the results.", "structure": {"cell": {"a": 3.952, "c": 11.835}, "sites": [["Ca", "2a", 0, 0, 0], ["Fe", "2c", 0, 0.5, 0.25], ["Ru", "2d", 0, 0.5, 0.75], ["As", "4e", 0, 0, 0.3685]], "relaxed_in": "r²SCAN", "starting_structure": "a calculated one from the Open Quantum Materials Database"}, "values": {"is_altermagnet": false, "largest_spin_moment_within_a_sphere_μB": 2.76}, "ground_state": {"method": "r²SCAN", "program": "dft", "energy_above_hull_meV_per_atom": 87, "magnetic_order": "antiferromagnetic"}, "notes_on_the_results": {"notes": ["It isn't an altermagnet, since a translation takes one spin's atoms to the other's, which makes the two spins' bands the same at every k-point. None of the orders that were searched is one.", "The remaining notes are on the crystal's structure and ground state.", "In its magnetic order, a distortion strains the crystal by up to 0.3%, which is averaged out in the structure that is given."]}}